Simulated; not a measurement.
{"material": "Hf0.5Zr0.5O2 with Ca on 3.12% of the cation sites and compensating vacancies on 1.56% of the O sites, stress-free", "series": ["Hf0.5Zr0.5O2 with 1 X on cation sites and 1 anion vacancy, in a cell of 32 formula units, stress-free: the element X changes", "Fluorite oxides with 1 Ca on cation sites and 1 anion vacancy, in a cell of 32 formula units, stress-free: the host changes", "Hf0.5Zr0.5O2 with n Ca on cation sites and n anion vacancies, in a cell of 32 formula units, stress-free: the number n changes"], "method": "Plane-wave PAW DFT in our DFT code, with static nuclei, in a neutral periodic cell of 32 formula units, Zr16Hf15CaO63. Structures were searched with the learned potential PET-MAD, which also proposed the steps, and relaxed on r²SCAN+rVV10's forces at the k-point (¼, ¼, ¼). Values in r²SCAN, PBEsol and LDA are each relaxed again in that functional, on its own lattice, and HSE06's are single points on the r²SCAN+rVV10 structures. Energies, gaps and charges are taken on four k-points that include Γ, after a search for lower electronic states, which also tries spin in the main method, and in the others if the gap is narrow. A gap is between the last filled and the first empty level there, a defect's included. The smooth cutoff is centred at 570 eV, or 510 eV in HSE06. The cell's edges are free and its angles held. The polar phase's long axis is a, its polar and spacer layers alternate along b, and its polar axis is c. Space groups are those of the pure oxides. The starting state was tested for a plateau by relaxing its atoms further, towards 0.001 eV/Å, and then its cell if they moved, and any fall of over 0.5 meV per formula unit was kept. The reversed states and any minimum on a route weren't tested so. The cations are in one fixed quasi-random arrangement. Coordinations are Hoppe's effective ones, with their weighted bond lengths. The dopants' and vacancies' sites aren't searched again in the reversed state, so it can differ in energy. Uniform reversal is a climbing elastic band on which the rows of anions along c are held in step, as is the ions' net shift along a and b. The atoms are otherwise free. A barrier is its top over the starting state. That top wasn't tested for a second unstable direction, so a lower way may lie beside it. The polarisation is half the charge that a reversal moves along c, by Berry phases. Those phases, and the images' and the reversed state's energies, are at (¼, ¼, ¼). The steepest slope is the field along c at which the band's own path would run downhill throughout. Nothing is relaxed in a field, so it only estimates the intrinsic coercive field. Real films switch by nuclei and moving walls, at lower fields. The free path holds no atoms, and its barrier depends on the cell's size. It was searched with PET-MAD, on which its way between the saddles rests. The other methods have only the saddle that is highest in the main one.", "known_errors": ["The checks against measurements give mean differences, for r²SCAN+rVV10 unless another method is named. Our marks were set beforehand. A value's is in brackets, and changes between compositions or stresses have to be within 50% of their size, with 80% going the right way.", "The polarisation by the tetragonal route, against spontaneous ones inferred from Y-doped HfO2 films: 12% off on 3 values (mark 20%). This met our marks.", "That polarisation, against √3 times the remanent one of (111) HfO2 films with Ce, Y or Zr: 2.1 times as large on 5 values (mark 20%); the changes are 46% off; 2 of 2 go the right way. This missed our marks. A remanent value counts only the part of a film that is polar and switches.", "The steepest slope of a uniform reversal's energy against its polarisation, on the route where it's least, against the coercive fields along c of (111) HfO2 films with Ce, Y or Zr: 7.7 times as large on 5 values (mark 50%). This missed our marks. Films switch by nuclei and moving walls.", "Barriers have no measured values. Other dopants weren't checked, nor the effects of vacancies or strain.", "VASP's r²SCAN+rVV10 differs by 4% on 22 barriers (of 74 meV per formula unit on average).", "In undoped crystals, on 24 barriers (of 106 meV per formula unit on average), the differences from the RPA are 5% for r²SCAN+rVV10, 7% for r²SCAN, 5% for PBEsol, 9% for LDA and 12% for HSE06.", "The free path is searched twice, the second time harder, and the lower sound one is kept. ", "Our DFT code warns that the Berry phases' mesh is coarse, but 2×2×4 k-points changed 15 polarisations by 0.3% at most.", "Another quasi-random arrangement of the dopants changed 48 uniform barriers by 11% on average, and 37 meV per formula unit at most."], "doubts": ["Some of these results are doubtful; see the notes after them."], "starting_state": {"r²SCAN+rVV10": {"a_b_c_A": [5.253, 5.045, 5.084], "volume_per_cation_site_A3": 33.68, "by_element": {"Ca": {"coordination": 6.0, "bond_A": 2.298, "bader_charge_e": 1.58}, "Hf": {"coordination": 6.7, "bond_A": 2.129, "bader_charge_e": 2.73}, "Zr": {"coordination": 6.6, "bond_A": 2.143, "bader_charge_e": 2.69}, "O": {"coordination": 3.4, "bond_A": 2.137, "bader_charge_e": -1.36}}, "mean_anion_shifts_from_fluorite_A": {"tetragonal_along_a": 0.343, "polar_along_c": 0.274, "antipolar_along_c": 0.27}}, "gap_eV": {"r²SCAN+rVV10": 3.96, "HSE06": 5.11}}, "uniform_reversal": {"by the tetragonal structure": {"motion": "The threefold oxygens go back through their fluorite sites, and the same layers end polar.", "barrier_meV_per_formula_unit": {"r²SCAN+rVV10": 48.4, "r²SCAN": 48.1, "PBEsol": 46.2, "LDA": 42.7, "HSE06": 46.1}, "polarisation_uC_per_cm2": {"r²SCAN+rVV10": 48.7, "r²SCAN": 47.2, "PBEsol": 49.5, "LDA": 51.4}, "steepest_slope_as_a_field_there_and_back_MV_per_cm": {"r²SCAN+rVV10": [10.2, 9.0], "r²SCAN": [10.0, 8.9], "PBEsol": [9.9, 8.8], "LDA": [9.3, 8.5]}, "reversed_state's_energy_meV_per_formula_unit": {"r²SCAN+rVV10": 17.3, "r²SCAN": 16.5, "PBEsol": 15.6, "LDA": 16.1}, "r²SCAN+rVV10": {"tetragonal_minimum": "yes", "anions'_mean_travel_against_the_cations_A": 0.53, "effective_charge_of_an_anion_over_that_travel_e": -1.96, "images": {"charge_switched_uC_per_cm2": [0.0, 6.0, 12.3, 20.0, 30.1, 36.3, 45.2, 58.4, 71.0, 77.5, 84.4, 91.1, 97.5], "energy_meV_per_formula_unit": [0.0, 5.7, 18.5, 32.9, 39.9, 38.1, 35.1, 41.4, 48.3, 45.5, 35.5, 23.2, 17.3], "largest_force_left_eV_per_A": 0.04}}, "top": {"r²SCAN+rVV10": {"a_b_c_A": [5.218, 5.079, 5.085], "volume_per_cation_site_A3": 33.69, "by_element": {"Ca": {"coordination": 6.5, "bond_A": 2.306, "bader_charge_e": 1.58}, "Hf": {"coordination": 6.3, "bond_A": 2.12, "bader_charge_e": 2.73}, "Zr": {"coordination": 6.4, "bond_A": 2.142, "bader_charge_e": 2.69}, "O": {"coordination": 3.2, "bond_A": 2.135, "bader_charge_e": -1.36}}, "mean_anion_shifts_from_fluorite_A": {"tetragonal_along_a": 0.287, "polar_along_c": -0.105, "antipolar_along_c": -0.085}}, "gap_eV": {"r²SCAN+rVV10": 4.35, "HSE06": 5.49}}}, "with the layers changing roles": {"motion": "The spacer layers turn polar as the polar ones turn into spacers. Halfway is the Pbcn structure, or the tetragonal one where the antipolar shift vanishes.", "barrier_meV_per_formula_unit": {"r²SCAN+rVV10": 104.2, "r²SCAN": 78.1, "HSE06": 66.9}, "HSE06_along_the_band": {"about": "The r²SCAN+rVV10 top is image 5, where the start is 0. HSE06 was run on each inner image whose r²SCAN+rVV10 energy over the start is positive and exceeds 80% of HSE06's at that top, and its highest counts as its top. Its own path wasn't relaxed.", "energy_by_image_meV_per_formula_unit": {"2": 34.1, "3": 52.4, "4": 55.5, "5": 46.9, "6": 50.2, "7": 52.2, "8": 61.6, "9": 66.9, "10": 44.8}}, "another_way": "In r²SCAN+rVV10 this band keeps an antipolar shift halfway, as the Pbcn structure does. A second band to the same state, begun by the tetragonal structure, has a barrier of 53.4 meV per formula unit. So this route's other values aren't for the lowest way to that state.", "polarisation_uC_per_cm2": {"r²SCAN+rVV10": 49.4, "r²SCAN": 47.5, "PBEsol": 49.9, "LDA": 52.0}, "steepest_slope_as_a_field_there_and_back_MV_per_cm": {"r²SCAN+rVV10": [17.1, 12.3], "r²SCAN": [14.2, 10.1]}, "reversed_state's_energy_meV_per_formula_unit": {"r²SCAN+rVV10": 16.9, "r²SCAN": 16.0, "PBEsol": 17.4, "LDA": 19.4}, "no_field": "In PBEsol and LDA the band takes another way, or is too irregular for one.", "antipolar_shift_near_halfway_A": {"r²SCAN+rVV10": 0.35, "r²SCAN": 0.27, "PBEsol": 0.02, "LDA": 0.01}, "r²SCAN+rVV10": {"anions'_mean_travel_against_the_cations_A": 0.538, "effective_charge_of_an_anion_over_that_travel_e": -1.96, "images": {"charge_switched_uC_per_cm2": [0.0, 10.1, 20.8, 30.8, 39.8, 48.2, 46.8, 46.5, 46.9, 60.7, 75.9, 89.4, 98.8], "energy_meV_per_formula_unit": [0.0, 14.8, 51.3, 82.1, 98.3, 104.3, 103.2, 102.8, 100.5, 91.0, 57.2, 27.4, 16.9], "largest_force_left_eV_per_A": 0.05}}, "top": {"r²SCAN+rVV10": {"a_b_c_A": [5.624, 4.99, 5.192], "volume_per_cation_site_A3": 36.43, "by_element": {"Ca": {"coordination": 5.1, "bond_A": 2.276, "bader_charge_e": 1.59}, "Hf": {"coordination": 5.7, "bond_A": 2.077, "bader_charge_e": 2.73}, "Zr": {"coordination": 5.7, "bond_A": 2.093, "bader_charge_e": 2.69}, "O": {"coordination": 2.9, "bond_A": 2.088, "bader_charge_e": -1.36}}, "mean_anion_shifts_from_fluorite_A": {"tetragonal_along_a": 0.531, "polar_along_c": 0.013, "antipolar_along_c": 0.352}}, "gap_eV": {"r²SCAN+rVV10": 4.1, "HSE06": 5.25}}}, "across the cation planes": {"motion": "The threefold oxygens go on through a plane of cations, by the Pbcm structure. That moves charge the opposite way to the other two routes.", "barrier_meV_per_formula_unit": {"r²SCAN+rVV10": 149.7, "r²SCAN": 161.6, "PBEsol": 152.1, "LDA": 149.7, "HSE06": 179.5}, "polarisation_uC_per_cm2": {"r²SCAN+rVV10": 66.1, "r²SCAN": 67.1, "PBEsol": 65.7, "LDA": 65.8}, "steepest_slope_as_a_field_there_and_back_MV_per_cm": {"r²SCAN+rVV10": [16.6, 16.6], "r²SCAN": [17.5, 17.5], "PBEsol": [17.0, 17.1], "LDA": [17.4, 17.5]}, "reversed_state's_energy_meV_per_formula_unit": {"r²SCAN+rVV10": 0.8, "r²SCAN": 0.8, "PBEsol": 0.7, "LDA": 0.6}, "r²SCAN+rVV10": {"anions'_mean_travel_against_the_cations_A": 0.701, "effective_charge_of_an_anion_over_that_travel_e": -2.01, "images": {"charge_switched_uC_per_cm2": [0.0, 7.9, 17.7, 30.7, 47.3, 66.2, 84.8, 101.2, 114.3, 124.2, 132.1], "energy_meV_per_formula_unit": [0.0, 8.2, 35.0, 80.2, 128.1, 149.4, 128.6, 81.7, 36.5, 9.2, 0.8], "largest_force_left_eV_per_A": 0.04}}, "top": {"r²SCAN+rVV10": {"a_b_c_A": [5.288, 4.998, 4.98], "volume_per_cation_site_A3": 32.9, "by_element": {"Ca": {"coordination": 5.3, "bond_A": 2.274, "bader_charge_e": 1.58}, "Hf": {"coordination": 6.1, "bond_A": 2.114, "bader_charge_e": 2.72}, "Zr": {"coordination": 6.0, "bond_A": 2.121, "bader_charge_e": 2.67}, "O": {"coordination": 3.1, "bond_A": 2.107, "bader_charge_e": -1.35}}, "mean_anion_shifts_from_fluorite_A": {"tetragonal_along_a": 0.357, "polar_along_c": 0.613, "antipolar_along_c": 0.612}}, "gap_eV": {"r²SCAN+rVV10": 3.76, "HSE06": 4.85}}}}, "easiest_uniform_route": {"r²SCAN+rVV10": "by the tetragonal structure", "HSE06": "by the tetragonal structure", "note": "r²SCAN+rVV10 counts the second band with the layers changing roles. The other methods have only the first bands."}, "lowest_free_path_found": {"search": "PET-MAD relaxed 14 paths, towards 3 reversed states. The one that was kept, by its r²SCAN+rVV10 top, began as the route by the tetragonal structure, taken as a moving front. It has 2 high summits in PET-MAD, of which r²SCAN+rVV10 refined 1. No path began from the second, lower band with the layers changing roles, which might have led to a lower one.", "barrier_meV_per_formula_unit": {"r²SCAN+rVV10": 42.9, "r²SCAN": 43.4, "PBEsol": 41.0, "LDA": 35.8, "HSE06": 41.5}, "r²SCAN+rVV10": {"barrier_eV_per_cell": 1.37, "barrier_over_the_lowest_uniform_one": 0.89, "rows_of_oxygen_at_the_top": {"under a fifth of the way": 0, "on their way": 7, "over four fifths of the way": 1}}, "top": {"r²SCAN+rVV10": {"a_b_c_A": [5.207, 5.078, 5.086], "volume_per_cation_site_A3": 33.62, "by_element": {"Ca": {"coordination": 6.7, "bond_A": 2.323, "bader_charge_e": 1.58}, "Hf": {"coordination": 6.4, "bond_A": 2.124, "bader_charge_e": 2.73}, "Zr": {"coordination": 6.5, "bond_A": 2.143, "bader_charge_e": 2.69}, "O": {"coordination": 3.3, "bond_A": 2.138, "bader_charge_e": -1.36}}, "mean_anion_shifts_from_fluorite_A": {"tetragonal_along_a": 0.28, "polar_along_c": -0.09, "antipolar_along_c": -0.067}}, "gap_eV": {"r²SCAN+rVV10": 4.42, "HSE06": 5.57}}}, "changes": {"from": "Hf0.5Zr0.5O2, stress-free", "the barrier to uniform reversal by the tetragonal structure, in meV per formula unit": {"r²SCAN+rVV10": -13.8, "r²SCAN": -13.0, "PBEsol": -13.0, "LDA": -14.2, "HSE06": -13.3, "methods_agree_on_the_sign": "yes"}, "the barrier to uniform reversal with the layers changing roles, in meV per formula unit": {"r²SCAN+rVV10": 5.9, "r²SCAN": 8.0, "HSE06": 12.6, "methods_agree_on_the_sign": "yes among these, but there is no value in PBEsol and LDA"}, "the barrier to uniform reversal across the cation planes, in meV per formula unit": {"r²SCAN+rVV10": 1.5, "r²SCAN": -0.2, "PBEsol": -0.3, "LDA": 1.4, "HSE06": -2.0, "methods_agree_on_the_sign": "too close to tell"}, "the barrier on the lowest free path found, in meV per formula unit": {"methods_agree_on_the_sign": "yes", "note": "The two paths lead to different reversed states, by different routes, which the methods can rank differently."}, "the polarisation that reverses by the tetragonal structure, in μC/cm²": {"r²SCAN+rVV10": -5.1, "r²SCAN": -4.8, "PBEsol": -5.0, "LDA": -5.3, "methods_agree_on_the_sign": "yes"}, "the polarisation that reverses across the cation planes, in μC/cm²": {"r²SCAN+rVV10": -1.2, "r²SCAN": -1.4, "PBEsol": -1.3, "LDA": -0.9, "methods_agree_on_the_sign": "yes"}}, "r²SCAN+rVV10_structure_at_the_top_by_the_tetragonal_structure": {"cell_A": [[10.435, 0.0, 0.0], [0.0, 10.158, 0.0], [0.0, 0.0, 10.17]], "fractional_positions": {"Ca": "0.9978 0.0053 0.0237", "Hf": "0.9946 0.0045 0.5275; 0.0071 0.2466 0.7764; 0.9944 0.4926 0.5152; 0.0074 0.7500 0.2746; 0.2406 0.2477 0.5264; 0.2473 0.7533 0.5246; 0.5030 0.2467 0.2764; 0.5101 0.2554 0.7765; 0.4900 0.5088 0.0326; 0.4897 0.5029 0.5231; 0.5077 0.7455 0.2828; 0.7426 0.0150 0.7638; 0.7425 0.2410 0.0263; 0.7473 0.2503 0.5173; 0.7397 0.7421 0.0340", "Zr": "0.0057 0.2402 0.2700; 0.9928 0.5067 0.0258; 0.0183 0.7333 0.7593; 0.2520 0.0010 0.2705; 0.2586 0.0104 0.7803; 0.2419 0.2491 0.0240; 0.2525 0.5053 0.2768; 0.2642 0.5077 0.7808; 0.2379 0.7514 0.0275; 0.4939 0.0061 0.0282; 0.4890 0.0084 0.5253; 0.5155 0.7497 0.7772; 0.7541 0.9994 0.2699; 0.7540 0.4994 0.2745; 0.7585 0.5036 0.7726; 0.7552 0.7519 0.5262", "O": "0.1466 0.1258 0.1514; 0.1003 0.1153 0.3971; 0.1451 0.1105 0.6414; 0.1160 0.1281 0.8891; 0.0840 0.3633 0.1287; 0.1555 0.3660 0.3837; 0.0847 0.3536 0.6251; 0.1649 0.3669 0.8767; 0.1418 0.6152 0.1453; 0.1017 0.6181 0.3967; 0.1523 0.6178 0.6475; 0.1120 0.6172 0.8966; 0.1022 0.8589 0.1424; 0.1616 0.8619 0.3808; 0.0925 0.8558 0.6193; 0.1458 0.8666 0.8762; 0.3943 0.1390 0.1470; 0.3499 0.1343 0.3970; 0.3944 0.1420 0.6482; 0.3604 0.1398 0.8983; 0.3346 0.3983 0.1247; 0.4076 0.3894 0.3773; 0.3356 0.3941 0.6253; 0.4183 0.3973 0.8786; 0.3923 0.6420 0.1497; 0.3533 0.6336 0.3975; 0.4049 0.6399 0.6459; 0.3606 0.6410 0.8986; 0.3405 0.8973 0.1211; 0.4093 0.8876 0.3805; 0.3404 0.8939 0.6288; 0.4161 0.8946 0.8752; 0.6401 0.1135 0.1443; 0.6012 0.1175 0.3936; 0.6419 0.1351 0.6430; 0.6038 0.1191 0.8929; 0.5850 0.3598 0.1299; 0.6537 0.3630 0.3830; 0.5908 0.3814 0.6393; 0.6694 0.3589 0.8783; 0.6381 0.6148 0.1543; 0.6040 0.6186 0.4046; 0.6563 0.6366 0.6562; 0.6091 0.6187 0.9047; 0.5894 0.8607 0.1358; 0.6597 0.8617 0.3863; 0.5995 0.8852 0.6427; 0.6822 0.8688 0.8885; 0.8802 0.1427 0.1545; 0.8510 0.1203 0.4038; 0.8934 0.1314 0.6472; 0.8528 0.1282 0.8911; 0.8318 0.3962 0.1170; 0.9026 0.3768 0.3776; 0.8369 0.3885 0.6236; 0.9179 0.3990 0.8694; 0.8920 0.6322 0.1521; 0.8515 0.6231 0.4014; 0.9045 0.6216 0.6432; 0.8630 0.6562 0.8954; 0.8421 0.8799 0.1324; 0.9070 0.8764 0.3933; 0.8548 0.8785 0.6616"}}, "notes_on_the_results": {"doubts": ["In PBEsol the band with the layers changing roles doubles back, so its top (100.5 meV per formula unit) isn't counted as this route's barrier.", "In LDA the band with the layers changing roles settled on another way than in r²SCAN+rVV10, so its top (49.5 meV per formula unit) isn't counted as this route's barrier.", "In r²SCAN+rVV10 the band with the layers changing roles turns sharply at its highest image, which thus wasn't climbing when the band ended. So that barrier is only that image's height, and may be no saddle's."]}, "run_times": ["tighter r²SCAN+rVV10 relaxations of the phases in our DFT code, 4 runs (95 atoms): 95 to 121 s each on 8 vCPUs (Intel Xeon).", "one route's r²SCAN+rVV10 relaxations and elastic bands in our DFT code, with starts and steps from PET-MAD, 3 runs (95 atoms): 1,041 to 1,389 s each on 4 vCPUs (AMD EPYC).", "a search for paths with PET-MAD, and its r²SCAN+rVV10 saddles in our DFT code (95 atoms): 1,050 s on 8 vCPUs (AMD EPYC).", "a search for paths with PET-MAD, and its r²SCAN+rVV10 saddles in our DFT code (95 atoms): 1,101 s on 16 vCPUs (AMD EPYC).", "r²SCAN+rVV10 single points in our DFT code, with a search for lower electronic states and Bader charges (95 atoms): 1,032 s on 8 vCPUs (AMD EPYC).", "the phases, bands and saddle relaxed again in r²SCAN, in our DFT code, with steps from PET-MAD (95 atoms): 2,212 s on 4 vCPUs (AMD EPYC).", "tighter r²SCAN relaxations of the phases in our DFT code (95 atoms): 418 s on 8 vCPUs (Intel Xeon).", "r²SCAN single points in our DFT code, with a search for lower electronic states (95 atoms): 476 s on 8 vCPUs (AMD EPYC).", "the phases, bands and saddle relaxed again in PBEsol, in our DFT code, with steps from PET-MAD (95 atoms): 2,226 s on 4 vCPUs (AMD EPYC).", "tighter PBEsol relaxations of the phases in our DFT code (95 atoms): 388 s on 8 vCPUs (Intel Xeon).", "PBEsol single points in our DFT code, with a search for lower electronic states (95 atoms): 117 s on 8 vCPUs (AMD EPYC).", "the phases, bands and saddle relaxed again in LDA, in our DFT code, with steps from PET-MAD (95 atoms): 2,680 s on 4 vCPUs (AMD EPYC).", "tighter LDA relaxations of the phases in our DFT code (95 atoms): 173 s on 8 vCPUs (Intel Xeon).", "LDA single points in our DFT code, with a search for lower electronic states (95 atoms): 114 s on 8 vCPUs (AMD EPYC).", "HSE06 single points in our DFT code, with a search for lower electronic states (95 atoms): 72 s on one H200.", "r²SCAN+rVV10 single points in our DFT code, with a search for lower electronic states and Berry phases (95 atoms): 1,684 s on 8 vCPUs (AMD EPYC).", "r²SCAN single points in our DFT code, with a search for lower electronic states and Berry phases (95 atoms): 1,774 s on 8 vCPUs (AMD EPYC).", "PBEsol single points in our DFT code, with a search for lower electronic states and Berry phases (95 atoms): 507 s on 8 vCPUs (AMD EPYC).", "LDA single points in our DFT code, with a search for lower electronic states and Berry phases (95 atoms): 343 s on 8 vCPUs (AMD EPYC).", "one route's r²SCAN+rVV10 relaxations and elastic bands in our DFT code, with starts and steps from PET-MAD (95 atoms): 1,203 s on 8 vCPUs (Intel Xeon).", "r²SCAN+rVV10 single points in our DFT code, with a search for lower electronic states (95 atoms): 107 s on 16 vCPUs (Intel Xeon).", "HSE06 single points in our DFT code, with a search for lower electronic states (95 atoms): 73 s on one H100."]}